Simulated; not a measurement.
{"formula": "Pd8ZnSb2", "space_group": "Immm", "property": "Mössbauer parameters", "of": {"nucleus": "121Sb"}, "method": {"name": "r²SCAN", "program": "dft", "known_error": "In our tests its isomer shifts missed 16 measured ones by 0.5 mm/s on average, and its quadrupole couplings missed 83 measured ones of various elements, three of them Sb's, by 10% in the median."}, "notes": ["The parameters are for atoms at rest. Velocities are for the γ ray of 37.13 keV. The coupling is eQVzz, for the ground level's tabulated quadrupole moment Q of −543 mb (Stone, IAEA, INDC(NDS)-0833, 2021).", "The isomer shift is against InSb, from the density at the nucleus by a straight line that is fitted to the measured shifts of 16 sites. In our tests that line put InSb itself at +0.47 mm/s, and not at zero. How well it ranks similar crystals hasn't been tested.", "Spin–orbit coupling is left out, which can move the gradients at and beside Sb. In our tests it moved some heavy elements' by next to nothing, and Bi's in Bi₂Se₃ by over half."], "values": {"sites": {"Sb": {"isomer_shift_mm_per_s": 1.87, "quadrupole_coupling_mm_per_s": 1.44, "Vzz_1e21_V_per_m2": -3.28, "asymmetry": 0.02, "Vzz_axis": "along b"}}}, "structure": {"cell": {"a": 4.136, "b": 7.382, "c": 11.726}, "sites": [["Pd", "4g", 0, 0.2982, 0], ["Pd", "4i", 0, 0, 0.1398], ["Pd", "8l", 0, 0.232, 0.3403], ["Zn", "2b", 0, 0.5, 0.5], ["Sb", "4j", 0.5, 0, 0.3136]], "relaxed_in": "r²SCAN", "starting_structure": "a calculated one from the Alexandria database"}, "ground_state": {"method": "r²SCAN", "program": "dft", "energy_above_hull_meV_per_atom": 18, "magnetic_order": "none"}, "notes_on_the_results": {"notes": ["By Löwdin's projections, Sb's valence shell holds 1.54 s and 3.30 p electrons, of which the p orbital along the axis of Vzz holds 1.12 electrons, and the two across it 1.09 each on average. These counts move charge from anions to cations, so they compare only between sites with like neighbours, and to about 0.03 electron. In our tests an imbalance of under 0.2 electron followed the gradient poorly. In a few test crystals an s electron was worth about −19 mm/s of shift, and a p electron +1."]}, "run_times": {"this_property": ["r²SCAN single point with electric field gradients (11 atoms, 1,080 k-points): 19 s on 16 vCPUs (AMD EPYC).", "r²SCAN single point with electric field gradients (11 atoms, 540 k-points): 39 s on 4 vCPUs (AMD EPYC).", "r²SCAN single point (11 atoms, 540 k-points): 60 s on 4 vCPUs (AMD EPYC).", "Together these used 12 vCPU-minutes."]}}